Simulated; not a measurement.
{"film": "amorphous InGaZnO₄ of low density (5.24 g/cm³)", "defect": "none", "method": "Plane-wave PAW DFT in VASP 6.6.1, with the potentials In_d, Ga_d_GW, Zn, O and H, at 450 eV, in a periodic amorphous cell of about 72 metal atoms, made self-consistent at the one k-point (¼, ¼, ¼). Each run begins with a rough one in PBEsol, which in a charged cell gives a BRMIX warning, as it starts from neutral atoms. Every run is a single point at a structure that r²SCAN relaxed in our DFT code, in a cell that a learned potential had quenched. The O K edge is the absorption of X-rays by one O's 1s electron, in the dipole approximation, as the mean of three polarisations. The cell is made self-consistent, without spin, with a whole 1s electron or half of one taken from that O and from the cell, in the meta-GGA r²SCAN or LAK. With that density held, the empty levels are found at four special k-points. A line's energy is its level, plus the cost in total energy of the whole hole in the same functional, plus one constant for each method, which puts crystalline ZnO's highest peak at 537.6 eV, the median of seven published spectra, which span 1.1 eV. Lines are Gaussians, 1 eV wide at half height, and there are no vibrations or excitations of a second electron. Everything is for 528 to 548 eV. The edge is where the cross-section first reaches 0.25 Mb, the mean energy is weighted by it, and a peak is a maximum that stands out by 3% of the highest. An initial-state shift is the depth of r²SCAN's 1s level with no hole, less the mean in the perfect cell. The O were drawn at random. In, Ga and Zn count as bonded to O within 2.65, 2.35 and 2.5 Å, and to H within 2.45, 2.2 and 2.25, and H to O within 1.3.", "film's_making": "The film is modelled by 8 cubic, periodic and stoichiometric cells of 168 atoms, with no surface and no hydrogen of their own. A learned potential cooled each from a melt, at 10 K/ps from 1,900 to 700 K, in a swollen box that it then released, which left it less dense, with wider voids. r²SCAN relaxed the cells to zero pressure, though a cube keeps a shear stress of about 1 GPa, and aged them: it put a vacancy (neutral, and +2) or a proton at each O, or a hydride beside each metal atom, relaxed, undid that and relaxed again, and kept any form that was over 0.04 eV lower with no O–O or metal–metal bond. A wider search can still find lower ones. A sputtered or ALD film isn't made so, and its structure may differ.", "known_errors": "At three sites in r²SCAN with a whole hole, a 3×3×3 mesh in place of the four k-points changed the cross-section by 1% on average, and moved the edge and peaks by at most 0.1 eV, though a faint peak can come or go. No larger cell was tried, and no second code has repeated a spectrum.", "lab_check": "Six measured peaks of crystalline β-Ga₂O₃, In₂O₃ and Mg(OH)₂ were compared with our nearest ones. On the scale that we had fixed beforehand, from the highest peaks of ZnO and MgO, r²SCAN's with a whole hole were 1.0 eV off on average, or 30% of the peaks' spacing, which misses our bar of 15%. That matched different peaks of MgO, so after seeing the spectra we set the scale here on ZnO alone. On it the miss is 0.5 eV (15%) with a whole hole in either functional, which is no fresh test. Half a hole does as well on the oxides, but gives no separate first peak in the hydroxide. The heights weren't checked, and we found no measured spectrum of a film like these or of a defect.", "series": "O K edges: perfect cells of amorphous InGaZnO₄ of low density (5.24 g/cm³)", "cell": {"name": "cell 2", "atoms": "In24 Ga24 Zn24 O96", "side_Å": 13.11, "film's_density_g/cm³": 5.24}, "atoms": [{"O": "atom 84", "neighbours_(and_how_many_O_each_metal_has)": "Ga at 1.85 Å (4 O), In at 2.07 Å (5 O), Zn at 2.07 Å (5 O)", "initial-state_shift_in_r²SCAN_eV": -0.28, "cross-section_in_Mb_at_every_0.5_eV_from_528_eV": {"r²SCAN, whole hole": "0.00 0.00 0.00 0.00 0.00 0.03 0.08 0.17 0.32 0.51 0.70 0.82 0.86 0.96 1.10 1.02 0.85 0.80 0.82 0.76 0.66 0.60 0.54 0.47 0.44 0.41 0.36 0.33 0.31 0.31 0.35 0.37 0.38 0.39 0.39 0.39 0.40 0.41 0.45 0.47 0.49"}, "peaks_in_eV_(and_Mb)": {"r²SCAN, whole hole": "535.1 (1.10)", "r²SCAN, half a hole": "535.0 (1.14)", "LAK, whole hole": "535.0 (1.06)"}, "edge_eV": {"r²SCAN, whole hole": 531.78, "r²SCAN, half a hole": 531.76, "LAK, whole hole": 531.75}, "mean_energy_eV": {"r²SCAN, whole hole": 538.53, "r²SCAN, half a hole": 538.77, "LAK, whole hole": 538.49}}, {"O": "atom 109", "neighbours_(and_how_many_O_each_metal_has)": "Ga at 1.85 Å (4 O), Ga at 1.91 Å (5 O), Ga at 1.92 Å (4 O)", "initial-state_shift_in_r²SCAN_eV": 0.47, "cross-section_in_Mb_at_every_0.5_eV_from_528_eV": {"r²SCAN, whole hole": "0.00 0.00 0.00 0.00 0.00 0.00 0.00 0.01 0.04 0.10 0.21 0.46 0.88 1.28 1.40 1.17 0.91 0.94 1.01 0.89 0.77 0.76 0.69 0.58 0.54 0.54 0.51 0.44 0.41 0.45 0.51 0.50 0.43 0.35 0.29 0.31 0.35 0.35 0.36 0.35 0.32"}, "peaks_in_eV_(and_Mb)": {"r²SCAN, whole hole": "534.9 (1.41), 536.9 (1.01), 543.2 (0.52), 547.1 (0.36)", "r²SCAN, half a hole": "535.1 (1.24), 536.9 (1.23), 543.1 (0.69), 546.7 (0.43)", "LAK, whole hole": "534.8 (1.35), 536.9 (1.01), 543.2 (0.51), 546.2 (0.35)"}, "edge_eV": {"r²SCAN, whole hole": 533.1, "r²SCAN, half a hole": 533.22, "LAK, whole hole": 533.05}, "mean_energy_eV": {"r²SCAN, whole hole": 538.84, "r²SCAN, half a hole": 539.31, "LAK, whole hole": 538.81}}, {"O": "atom 101", "neighbours_(and_how_many_O_each_metal_has)": "Ga at 1.89 Å (4 O), Ga at 1.91 Å (5 O), Zn at 2.04 Å (4 O), In at 2.42 Å (5 O)", "initial-state_shift_in_r²SCAN_eV": 0.7, "cross-section_in_Mb_at_every_0.5_eV_from_528_eV": {"r²SCAN, whole hole": "0.00 0.00 0.00 0.00 0.00 0.00 0.00 0.01 0.05 0.14 0.32 0.63 0.99 1.34 1.41 1.23 1.06 0.96 0.93 0.92 0.83 0.69 0.58 0.51 0.44 0.42 0.46 0.52 0.54 0.44 0.34 0.30 0.30 0.32 0.32 0.31 0.29 0.28 0.30 0.31 0.30"}, "peaks_in_eV_(and_Mb)": {"r²SCAN, whole hole": "534.8 (1.43), 541.8 (0.54)", "r²SCAN, half a hole": "535.3 (1.31), 537.2 (1.27), 541.7 (0.69)", "LAK, whole hole": "534.6 (1.34), 541.8 (0.53)"}, "edge_eV": {"r²SCAN, whole hole": 532.83, "r²SCAN, half a hole": 532.88, "LAK, whole hole": 532.75}, "mean_energy_eV": {"r²SCAN, whole hole": 538.44, "r²SCAN, half a hole": 538.82, "LAK, whole hole": 538.4}}, {"O": "atom 135", "neighbours_(and_how_many_O_each_metal_has)": "Ga at 1.89 Å (4 O), Ga at 1.94 Å (4 O), Zn at 2.03 Å (4 O), Zn at 2.10 Å (5 O)", "initial-state_shift_in_r²SCAN_eV": 0.7, "cross-section_in_Mb_at_every_0.5_eV_from_528_eV": {"r²SCAN, whole hole": "0.00 0.00 0.00 0.00 0.00 0.00 0.00 0.00 0.02 0.07 0.17 0.36 0.70 1.03 1.16 1.40 1.55 1.27 1.05 1.03 0.91 0.80 0.73 0.59 0.49 0.47 0.49 0.51 0.45 0.35 0.32 0.32 0.32 0.36 0.40 0.40 0.36 0.29 0.27 0.28 0.29"}, "peaks_in_eV_(and_Mb)": {"r²SCAN, whole hole": "535.9 (1.55), 545.3 (0.41)", "r²SCAN, half a hole": "536.1 (1.54), 545.1 (0.52)", "LAK, whole hole": "535.8 (1.54), 545.2 (0.39)"}, "edge_eV": {"r²SCAN, whole hole": 533.25, "r²SCAN, half a hole": 533.3, "LAK, whole hole": 533.19}, "mean_energy_eV": {"r²SCAN, whole hole": 538.69, "r²SCAN, half a hole": 539.16, "LAK, whole hole": 538.65}}, {"O": "atom 123", "neighbours_(and_how_many_O_each_metal_has)": "In at 2.13 Å (5 O), In at 2.15 Å (6 O), In at 2.16 Å (6 O)", "initial-state_shift_in_r²SCAN_eV": -0.32, "cross-section_in_Mb_at_every_0.5_eV_from_528_eV": {"r²SCAN, whole hole": "0.00 0.00 0.00 0.00 0.02 0.06 0.14 0.30 0.53 0.83 1.13 1.20 0.95 0.68 0.53 0.50 0.51 0.52 0.56 0.63 0.69 0.68 0.65 0.61 0.54 0.48 0.44 0.43 0.43 0.42 0.42 0.45 0.48 0.48 0.41 0.32 0.28 0.27 0.25 0.25 0.29"}, "peaks_in_eV_(and_Mb)": {"r²SCAN, whole hole": "533.3 (1.22), 538.2 (0.69), 544.2 (0.48)", "r²SCAN, half a hole": "533.4 (1.31), 539.0 (0.81), 544.0 (0.60)", "LAK, whole hole": "533.3 (1.19), 538.3 (0.65), 543.8 (0.48)"}, "edge_eV": {"r²SCAN, whole hole": 531.37, "r²SCAN, half a hole": 531.25, "LAK, whole hole": 531.33}, "mean_energy_eV": {"r²SCAN, whole hole": 538.18, "r²SCAN, half a hole": 538.29, "LAK, whole hole": 538.14}}, {"O": "atom 143", "neighbours_(and_how_many_O_each_metal_has)": "Ga at 1.87 Å (4 O), Zn at 2.08 Å (4 O), Zn at 2.13 Å (4 O), In at 2.19 Å (6 O)", "initial-state_shift_in_r²SCAN_eV": 0.3, "cross-section_in_Mb_at_every_0.5_eV_from_528_eV": {"r²SCAN, whole hole": "0.00 0.00 0.00 0.00 0.00 0.00 0.02 0.06 0.15 0.32 0.49 0.72 1.13 1.23 1.00 0.84 0.87 0.96 0.93 0.80 0.73 0.79 0.78 0.71 0.68 0.63 0.52 0.43 0.37 0.35 0.35 0.36 0.36 0.31 0.27 0.25 0.24 0.25 0.27 0.27 0.28"}, "peaks_in_eV_(and_Mb)": {"r²SCAN, whole hole": "534.3 (1.26), 536.6 (0.96), 538.7 (0.80)", "r²SCAN, half a hole": "534.5 (1.10), 537.0 (1.09), 539.7 (1.01)", "LAK, whole hole": "534.2 (1.19), 536.4 (0.95), 538.7 (0.76)"}, "edge_eV": {"r²SCAN, whole hole": 532.3, "r²SCAN, half a hole": 532.2, "LAK, whole hole": 532.24}, "mean_energy_eV": {"r²SCAN, whole hole": 538.33, "r²SCAN, half a hole": 538.69, "LAK, whole hole": 538.3}}, {"O": "atom 85", "neighbours_(and_how_many_O_each_metal_has)": "Zn at 1.92 Å (4 O), Zn at 2.11 Å (5 O), In at 2.12 Å (6 O), In at 2.16 Å (6 O)", "initial-state_shift_in_r²SCAN_eV": -0.3, "cross-section_in_Mb_at_every_0.5_eV_from_528_eV": {"r²SCAN, whole hole": "0.00 0.00 0.00 0.00 0.00 0.01 0.06 0.16 0.30 0.42 0.63 0.88 1.02 1.10 1.03 0.76 0.57 0.53 0.53 0.55 0.68 0.79 0.79 0.77 0.69 0.56 0.55 0.58 0.57 0.52 0.47 0.41 0.40 0.41 0.37 0.33 0.35 0.37 0.35 0.30 0.30"}, "peaks_in_eV_(and_Mb)": {"r²SCAN, whole hole": "534.6 (1.11), 538.7 (0.80), 541.5 (0.58), 546.4 (0.38)", "r²SCAN, half a hole": "534.6 (1.21), 539.5 (0.92)", "LAK, whole hole": "534.5 (1.10), 538.7 (0.76), 541.5 (0.58), 546.3 (0.36)"}, "edge_eV": {"r²SCAN, whole hole": 531.81, "r²SCAN, half a hole": 531.73, "LAK, whole hole": 531.74}, "mean_energy_eV": {"r²SCAN, whole hole": 538.7, "r²SCAN, half a hole": 538.97, "LAK, whole hole": 538.65}}, {"O": "atom 105", "neighbours_(and_how_many_O_each_metal_has)": "Ga at 1.80 Å (4 O), Zn at 1.95 Å (4 O), Ga at 1.95 Å (5 O)", "initial-state_shift_in_r²SCAN_eV": 0.02, "cross-section_in_Mb_at_every_0.5_eV_from_528_eV": {"r²SCAN, whole hole": "0.00 0.00 0.00 0.00 0.00 0.00 0.01 0.05 0.14 0.28 0.41 0.56 0.81 1.17 1.44 1.37 1.11 0.83 0.67 0.67 0.68 0.61 0.57 0.54 0.55 0.52 0.47 0.44 0.41 0.40 0.38 0.35 0.35 0.34 0.31 0.31 0.30 0.31 0.33 0.34 0.33"}, "peaks_in_eV_(and_Mb)": {"r²SCAN, whole hole": "535.1 (1.45)", "r²SCAN, half a hole": "535.6 (1.41)", "LAK, whole hole": "534.9 (1.33)"}, "edge_eV": {"r²SCAN, whole hole": 532.41, "r²SCAN, half a hole": 532.67, "LAK, whole hole": 532.28}, "mean_energy_eV": {"r²SCAN, whole hole": 538.5, "r²SCAN, half a hole": 538.9, "LAK, whole hole": 538.41}}], "mean_spectrum_of_those_atoms": {"cross-section_in_Mb_at_every_0.5_eV_from_528_eV": {"r²SCAN, whole hole": "0.00 0.00 0.00 0.00 0.00 0.01 0.04 0.10 0.19 0.33 0.51 0.70 0.92 1.10 1.14 1.03 0.93 0.85 0.81 0.78 0.74 0.71 0.67 0.60 0.55 0.50 0.48 0.46 0.43 0.41 0.39 0.38 0.38 0.37 0.35 0.33 0.32 0.32 0.32 0.32 0.32", "r²SCAN, half a hole": "0.00 0.00 0.00 0.00 0.01 0.03 0.07 0.12 0.21 0.32 0.46 0.62 0.79 0.96 1.07 1.07 1.04 1.03 1.04 1.01 0.97 0.92 0.86 0.81 0.75 0.68 0.64 0.60 0.55 0.52 0.50 0.49 0.47 0.44 0.41 0.39 0.37 0.37 0.36 0.36 0.37", "LAK, whole hole": "0.00 0.00 0.00 0.00 0.00 0.02 0.05 0.11 0.21 0.35 0.52 0.73 0.95 1.09 1.07 0.98 0.89 0.83 0.79 0.74 0.70 0.67 0.63 0.57 0.52 0.49 0.46 0.45 0.42 0.40 0.39 0.38 0.38 0.36 0.34 0.32 0.31 0.31 0.31 0.31 0.31"}, "peaks_in_eV_(and_Mb)": {"r²SCAN, whole hole": "534.8 (1.14)", "r²SCAN, half a hole": "535.2 (1.08)", "LAK, whole hole": "534.7 (1.10)"}, "edge_eV": {"r²SCAN, whole hole": 532.22, "r²SCAN, half a hole": 532.21, "LAK, whole hole": 532.17}, "mean_energy_eV": {"r²SCAN, whole hole": 538.53, "r²SCAN, half a hole": 538.86, "LAK, whole hole": 538.49}}, "run_times": ["r²SCAN ground state, with core levels and field gradients, in VASP (168 atoms): 1,088 s on 16 vCPUs (AMD EPYC).", "r²SCAN single point with a core hole, and its absorption at that density, in VASP, 8 runs (168 atoms): 1,671 to 3,910 s each on 16 vCPUs (AMD EPYC, Intel Xeon).", "r²SCAN single point with half a core hole, and its absorption at that density, in VASP, 8 runs (168 atoms): 1,953 to 3,462 s each on 16 vCPUs (AMD EPYC, Intel Xeon).", "LAK single point with a core hole, and its absorption at that density, in VASP, 8 runs (168 atoms): 1,685 to 3,809 s each on 16 vCPUs (AMD EPYC, Intel Xeon).", "LAK ground state, with core levels and field gradients, in VASP (168 atoms): 921 s on 16 vCPUs (AMD EPYC)."]}